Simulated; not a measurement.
{"formula": "RbSn2Br5", "space_group": "I4/mcm", "property": "an insulator's quasiparticle gap, as photoemission measures it", "method": {"name": "G₀W₀, starting from the crystal as relaxed in r²SCAN+rVV10", "program": "dft", "settings": {"start": "r²SCAN"}, "as_run": ["G₀W₀ from r²SCAN, by the DFT code, on the structure that r²SCAN+rVV10 relaxed in the DFT code, with the screening's full dependence on frequency and without spin–orbit coupling or phonons."], "by_quantity": ["band gap, least direct gap: G₀W₀ from r²SCAN"], "in_general": "One step of many-body perturbation theory corrects a starting functional's band edges for screened exchange and correlation. Excitons, phonons and spin–orbit coupling, which usually lower absorption edges, are left out. Started from r²SCAN it averaged 0.1 eV above 24 simple solids' measured gaps, and started from HSE06 0.3, scattering by 0.2. From r²SCAN, shallow filled d levels left gaps too narrow, by 1.4 eV in CuCl and 0.5 in ZnO, probably partly because our basis is incomplete. The DFT code calculates the quasiparticle levels. Our own scripts extrapolate them in plane waves and k-points, interpolate the corrections onto the crystal's denser bands, and for heavy atoms may estimate spin–orbit coupling from its effect in r²SCAN."}, "notes": ["G₀W₀ from r²SCAN, by the DFT code, on the structure that r²SCAN+rVV10 relaxed in the DFT code, with the screening's full dependence on frequency and without spin–orbit coupling or phonons."], "caution": "Some of these results are doubtful; see the notes after them.", "structure": {"cell": {"a": 8.355, "c": 14.604}, "sites": [["Rb", "4a", 0, 0, 0.25], ["Sn", "8h", 0.1777, 0.6777, 0], ["Br", "4c", 0, 0, 0], ["Br", "16l", 0.1605, 0.6605, 0.364]], "relaxed_in": "r²SCAN+rVV10", "starting_structure": "a calculated one from the Materials Project"}, "values": {"band_gap_by_G₀W₀_from_r²SCAN_in_eV": 3.93, "least_direct_gap_by_G₀W₀_from_r²SCAN_in_eV": 4.17, "excess_of_the_least_direct_gap_over_the_band_gap_by_G₀W₀_from_r²SCAN_in_eV": 0.23}, "notes_on_the_results": {"notes": ["Band gap by G₀W₀: 3.93 eV, indirect, from a point near k = (0.3, 0.3, 1) to the zone-boundary point k = (0, 0, 1). The least direct gap is 4.17 eV, at the zone-boundary point k = (0, 0, 1). Here k is in the reciprocal axes of the conventional cell.", "In r²SCAN without rVV10, G₀W₀'s two edge states lie 2.56 eV apart. With bare exact exchange in place of r²SCAN's exchange and correlation they would lie 8.5 eV apart, so screening takes back 4.6 eV. The quasiparticles' weights Z are 0.78 at the top and 0.81 at the bottom.", "Convergence: 16 k-points, with the screening and the empty bands cut off at 100 eV, give an unconverged 3.61 eV. Extrapolating the mesh, from 8 and 16 points, changes that by −0.03 eV. Extrapolating the basis, by runs with harder PAW files and cutoffs of up to 260 eV on a coarser mesh, and by a remainder that is fitted to higher cutoffs in small cells, changes it by +0.35 eV. An edge lies between the mesh's points, where the correction is interpolated. The numerical error is about ±0.08 eV, mostly from the basis.", "Spin–orbit coupling narrows r²SCAN's gap by 0.07 eV, and with its effect on each edge G₀W₀ would give about 3.87 eV."], "on_the_method": {"caveats": ["An edge lies between the mesh's points, where the correction is interpolated. The numerical error is about ±0.08 eV, mostly from the basis."], "uncertainty_of_the_calculation": {"band gap": "0.08 eV"}}}, "run_times": {"this_calculation": ["G₀W₀@r²SCAN quasiparticle energies with their ground state, 3 runs (16 atoms): from 15 s (1 k-point, 1,229 bands, 100 eV screening cutoff) to 59 s (2×2×2 k-mesh, 1,229 bands, 100 eV screening cutoff) on 4 vCPUs (AMD EPYC), summing to 1.9 min.", "G₀W₀@r²SCAN quasiparticle energies with their ground state, 2 runs (16 atoms): 19 s (16 k-points, 1,229 bands, 100 eV screening cutoff) and 32 s (1 k-point, 2,591 bands, 165 eV screening cutoff) on 16 vCPUs.", "G₀W₀@r²SCAN quasiparticle energies with their ground state (16 atoms, 1 k-point, 4,990 bands, 260 eV screening cutoff): 2.4 min on 60 vCPUs (Intel Xeon).", "r²SCAN+rVV10 single point with band energies, 2 runs (16 atoms, 16 k-points): 8 s (bands at 3 k-points) and 11 s (bands at 2 k-points) on 4 vCPUs (AMD EPYC).", "r²SCAN single point, 2 runs (16 atoms): 10 s (16 k-points) and 15 s (75 k-points) on 4 vCPUs (AMD EPYC).", "r²SCAN single point with band energies (16 atoms, 16 k-points, bands at 38 k-points): 8 s on 16 vCPUs (AMD EPYC).", "r²SCAN single point with band energies, 5 runs (16 atoms, 16 k-points): from 11 s (bands at 3 k-points) to 17 s (bands at 15 k-points) on 4 vCPUs (AMD EPYC), summing to 69 s.", "r²SCAN+SOC single point with band energies (16 atoms, 16 k-points, with a search for the band edges over many further k-points): 45 s on 16 vCPUs (AMD EPYC).", "Together these used 3.1 vCPU-hours."]}}